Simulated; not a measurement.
{"formula": "WO3", "space_group": "P2_1/c", "property": "point defect", "of": {"defect": "As on W's site"}, "method": {"name": "DD-RSH-CAM supercell at one k-point, with the atoms relaxed from where r²SCAN left them after a search in PBEsol, and corrected for its size", "program": "VASP 6.6.1, with our DFT code for the band gap and the permittivities, and pydefect 0.10.1 for the correction", "known_error": "Four deep acceptors' levels were 0.4 to 1.2 eV deeper than measured; those tests had no relaxation in the hybrid. This method failed a later check on impurities of many sorts, though it would have passed without the cases in Ge. It missed 6 of 24 measured levels, and we allowed at most a fifth. With each missed one put at a band edge, it was off by 19% of the gap on average, and a guess of mid-gap by 28%. That leaves out 82 more, which it hadn't settled or hadn't been run for. Of the 17 in hosts other than Ge it missed 3, and was off by 14%, against that guess's 25%."}, "notes": ["Charges from +3 to −1 were calculated, in a supercell of 64 atoms whose images lie 10.4 Å apart. There, at one mean-value k-point, away from Γ, VASP relaxed 59 defect structures with PBEsol, and then, with r²SCAN, the best at each charge that the defect held. A relaxation stops, often at its first step in the second functional, once it is predicted to gain under 4 meV more in the first or 8 meV in the second, and that gain is counted. One that runs out of steps may have up to 50 meV left. The size correction (after Kumagai and Oba) uses a static permittivity of 10 to 60 by axis.", "The remaining notes are on the crystal's structure and ground state.", "The gap in r²SCAN is typically 20 to 30% too narrow, by our tests."], "caution": "Some of these results are doubtful; see the notes after them.", "structure": {"cell": {"a": 5.285, "b": 5.193, "c": 7.742, "beta": 91.37}, "sites": [["W", "4e", 0.2458, 0.2351, 0.2139], ["O", "4e", 0.0395, 0.5372, 0.2827], ["O", "4e", 0.2482, 0.1849, 0.4941], ["O", "4e", 0.4687, 0.5315, 0.7173]], "relaxed_in": "r²SCAN", "starting_structure": "a calculated one from the Materials Project"}, "values": {"stable_charges": null, "transition_levels": null}, "ground_state": {"method": "r²SCAN", "program": "our DFT code", "energy_above_hull_meV_per_atom": 0, "magnetic_order": "none"}, "notes_on_the_results": {"notes": ["VASP then relaxed the perfect cell and five of the defect's structures in DD-RSH-CAM, on the same lattice. The perfect cell's atoms moved by up to 0.13 Å, which gained 0.68 eV, and the defect's structures were given the same moves beforehand. The valence-band top is the perfect cell's highest level, moved by r²SCAN's step from its k-point to the true top. The gap of 3.98 eV is DD-RSH-CAM's by our DFT code on r²SCAN's structure, plus the 0.04 eV by which relaxing widened it at the cell's k-point. These values leave out spin–orbit coupling, which narrows the ground state's gap by 0.02 eV. DD-RSH-CAM's share of exact exchange falls from 100% at short range to 19% at long range, which is the inverse of the crystal's electronic permittivity, and is half way between at 0.4 Å. Where a band edge is made of d levels whose shell isn't full, DD-RSH-CAM's gap can be far too wide: by 1 to 3 eV in the monoxides from MnO to NiO (Liu et al., 2020, J. Phys.: Condens. Matter 32, 015502). In our tests it is 0.7 eV too wide in TiO₂, whose shell is empty, and in LiCoO₂, whose cobalt has no moment, it is 6.5 eV where HSE06 gives 4.2.", "With r²SCAN, VASP also ran the states that are stable or nearly so in a larger supercell, of 160 atoms whose images lie 13.9 Å apart, but not every run there finished and came to rest. So they all keep the first cell's energies.", "Its levels in DD-RSH-CAM aren't settled, since the perfect crystal itself may gain in that hybrid, on r²SCAN's lattice, by the distortion that the defect sets off.", "Counting from the valence-band top, the study from r²SCAN's energies, in HSE06's gap of 3.1 eV, has (+3/+2) at 0.41 eV; (+2/−1) at 1.16 eV. That puts (+3/+2) 2.68 eV and (+2/−1) 1.93 eV below HSE06's conduction-band bottom. Not all of that study's levels are settled.", "These further numbers aren't settled. By DD-RSH-CAM's own states, at +3, +2, +1, 0 and −1, (+3/+2) lies 1.79 eV above the valence-band top, (+2/0) lies 1.95 eV above the valence-band top and (0/−1) lies 1.97 eV below the conduction-band bottom.", "This defect has settled charges or levels only in r²SCAN, so no other functional confirms them."]}, "run_times": {"this_property": ["Our DFT code, r²SCAN DFPT permittivity and Born charges with their ground state (16 atoms, 72 k-points, further k-points of its own for the field's response): 39 s on 16 vCPUs (Intel Xeon).", "Our DFT code, RPA@r²SCAN dielectric matrix at one q-point with its ground state (16 atoms, 4 k-points, 886 empty bands, 150 eV screening cutoff): 13 s on 16 vCPUs (AMD EPYC).", "Our DFT code, DD-RSH-CAM single point (16 atoms, 48 k-points): 74 s on 16 vCPUs (Intel Xeon).", "Our DFT code, DD-RSH-CAM's screened stand-in single point with band energies (16 atoms, 48 k-points, bands at 4 k-points): 93 s on 16 vCPUs (AMD EPYC).", "Our DFT code, r²SCAN single point (16 atoms, 48 k-points): 5 s on 4 vCPUs (AMD EPYC).", "Our DFT code, HSE06 single point with band energies (16 atoms, 48 k-points, bands at 4 k-points): 72 s on 16 vCPUs (Intel Xeon).", "Our DFT code, r²SCAN single point with band energies (16 atoms, 96 k-points, bands at 4 k-points): 7 s on 4 vCPUs (AMD EPYC).", "Our DFT code, r²SCAN DFPT Γ-point phonons, permittivity and Born charges with their ground state (16 atoms, 72 k-points, further k-points of its own for the field's response): 84 s on 16 vCPUs (Intel Xeon).", "pydefect, finite-size charge corrections, 68 runs: 1 to 5 s each on 4 vCPUs (AMD EPYC), summing to 2.7 min.", "Its runs, timed or not, include those on the perfect crystal, and the semilocal search for the defect's structures."]}}